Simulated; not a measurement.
{"formula": "AgAuBr2F3", "space_group": "P-1", "property": "Bader charges", "method": {"name": "r²SCAN, with Bader's analysis of the density", "program": "our DFT code", "known_error": "In our tests on over 100 crystals, our DFT code's and VASP's mean charges of an element differed by 0.01 e in the median, and by about 0.3 e at most, in perchlorates, where our DFT code's match a calculation with all the electrons."}, "notes": ["A Bader charge is not an oxidation state: in a salt it's usually smaller, and in an alloy it also counts how the atoms share the space.", "Our own script averages the atoms' charges, and gives any maximum of the density on a bond between two like atoms of a non-metal or metalloid to those atoms.", "The values leave out spin–orbit coupling.", "The remaining notes are on the crystal's structure and ground state.", "r²SCAN can choose the wrong magnetic order, or give one to a crystal that really has none."], "caution": "The crystal's structure or ground state is in some doubt; see the notes after the results.", "structure": {"cell": {"a": 4.19, "b": 6.341, "c": 5.897, "alpha": 87.77, "beta": 75.61, "gamma": 84.41}, "sites": [["Ag", "1a", 0, 0, 0], ["Au", "1g", 0, 0.5, 0.5], ["Br", "2i", 0.2693, 0.7862, 0.6204], ["F", "1d", 0.5, 0, 0], ["F", "2i", -0.0246, 0.6617, 0.2172]], "relaxed_in": "r²SCAN", "starting_structure": "a calculated one, made by putting other elements into a structure from the Materials Project or the Crystallography Open Database and relaxing it with the learned potential PET-OMat"}, "values": {"mean_charges_e": {"Ag": 1.07, "Au": 1.05, "Br": -0.15, "F": -0.61}, "mean_basin_volumes_Å3": {"Ag": 16.4, "Au": 19.9, "Br": 30.5, "F": 15.9}}, "ground_state": {"method": "r²SCAN", "program": "our DFT code", "energy_above_hull_meV_per_atom": 50, "magnetic_order": "antiferromagnetic"}, "notes_on_the_results": {"notes": ["The basins leave out 4% of the cell, where the density is under 0.001 electrons per bohr³.", "The remaining notes are on the crystal's structure and ground state.", "In r²SCAN, a gap as narrow as this crystal's is often half the real one, or less."]}, "run_times": {"this_property": ["Our DFT code, r²SCAN single point with Bader charges (14 atoms, 336 k-points, spin-polarised): 1.9 min on 16 vCPUs (Intel Xeon)."]}}